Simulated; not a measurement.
{"formula": "Rb6Zn4Sn5S17", "space_group": "I-4m2", "property": "electric field gradients and quadrupole couplings", "method": {"name": "r²SCAN+rVV10", "program": "dft", "known_error": "In our tests on 74 crystals, 83 quadrupole couplings of various elements lay typically 10% from the measured ones, and within 25% four times in five, though small ones can be far off."}, "notes": ["The gradients are for atoms at rest. Vzz is the tensor's principal value of largest size. A coupling is the size of eQVzz/h, for the isotope's tabulated quadrupole moment Q (Stone, IAEA, INDC(NDS)-0833, 2021). A site's number counts its element's sites in the structure's order.", "Spin–orbit coupling is left out, which can move the gradients at and beside Sn. In our tests it moved some heavy elements' by next to nothing, and Bi's in Bi₂Se₃ by over half.", "The remaining notes are on the crystal's structure and ground state.", "The gap in r²SCAN+rVV10 is typically 20 to 30% too narrow, by our tests."], "structure": {"cell": {"a": 13.893, "c": 9.771}, "sites": [["Rb", "2a", 0, 0, 0], ["Rb", "2c", 0, 0.5, 0.25], ["Rb", "8g", 0.2584, 0.2584, 0], ["Zn", "8i", 0.1373, 0, 0.6362], ["Sn", "2d", 0, 0.5, 0.75], ["Sn", "8i", 0.2241, 0, 0.2805], ["S", "2b", 0, 0, 0.5], ["S", "8i", 0.2815, 0, 0.5109], ["S", "8i", 0.3562, 0, 0.1102], ["S", "16j", 0.135, 0.1409, 0.2236]], "relaxed_in": "r²SCAN+rVV10", "starting_structure": "a guess, made by putting other elements into another crystal's structure, and relaxing or resizing it with learned potentials"}, "values": {"sites": {"Rb1": {"Vzz_1e21_V_per_m2": -0.51, "asymmetry": 0.0, "isotope": "87Rb", "quadrupole_coupling_size_MHz": 1.64, "highest_NQR_line_MHz": 0.82}, "Rb2": {"Vzz_1e21_V_per_m2": -1.55, "asymmetry": 0.0, "isotope": "87Rb", "quadrupole_coupling_size_MHz": 5.0, "highest_NQR_line_MHz": 2.5}, "Rb3": {"Vzz_1e21_V_per_m2": 3.23, "asymmetry": 0.02, "isotope": "87Rb", "quadrupole_coupling_size_MHz": 10.4, "highest_NQR_line_MHz": 5.22}, "Zn": {"Vzz_1e21_V_per_m2": 1.58, "asymmetry": 0.43, "Vzz_axis": "towards a neighbouring S", "isotope": "67Zn", "quadrupole_coupling_size_MHz": 4.65, "highest_NQR_line_MHz": 1.35}, "Sn1": {"Vzz_1e21_V_per_m2": 4.32, "asymmetry": 0.0}, "Sn2": {"Vzz_1e21_V_per_m2": 11.2, "asymmetry": 0.05}, "S1": {"Vzz_1e21_V_per_m2": -0.86, "asymmetry": 0.0, "isotope": "33S", "quadrupole_coupling_size_MHz": 1.45, "highest_NQR_line_MHz": 0.725}, "S2": {"Vzz_1e21_V_per_m2": 14.4, "asymmetry": 0.77, "isotope": "33S", "quadrupole_coupling_size_MHz": 24.2, "highest_NQR_line_MHz": 13.2}, "S3": {"Vzz_1e21_V_per_m2": -16.4, "asymmetry": 0.55, "isotope": "33S", "quadrupole_coupling_size_MHz": 27.5, "highest_NQR_line_MHz": 14.4}, "S4": {"Vzz_1e21_V_per_m2": 13.9, "asymmetry": 0.64, "isotope": "33S", "quadrupole_coupling_size_MHz": 23.3, "highest_NQR_line_MHz": 12.4}}}, "ground_state": {"method": "r²SCAN+rVV10", "program": "dft", "energy_above_hull_meV_per_atom": 13, "magnetic_order": "none"}, "notes_on_the_results": {"notes": ["The remaining notes are on the crystal's structure and ground state.", "The crystal's relaxation began in space group C2 with 32 atoms in the primitive cell, and ended within 0.03 Å of the higher symmetry of space group I-4m2."]}, "run_times": {"this_property": ["r²SCAN+rVV10 single point with electric field gradients (32 atoms, 48 k-points): 27 s on 16 vCPUs (AMD EPYC)."]}}